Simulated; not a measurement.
{"formula": "CaCo2GeAs", "space_group": "I4mm", "property": "magnetocrystalline anisotropy and orbital moments", "method": {"name": "r²SCAN with spin–orbit coupling, in the projected form, by second variation, summed by tetrahedra, without the spins' canting", "program": "dft", "known_error": "On 20 ferromagnetic metals in our tests, given their measured structures and orders, it had the measured easy direction for 16 and the anisotropy constant within a factor of two for 10, but another order can reverse its sign. r²SCAN has no unique form for spins that can tilt. On 60 random magnets with small cells, in the DFT code but with smearing, older PAW data and coarser k-meshes, the spin–orbit part in its multicollinear form, which we trust less, differed from the projected form's by a median of 21%, and had the other sign for 6."}, "notes": ["In the calculated order, spins are opposed in half of the Co–Co pairs at 2.82 Å and in all at 3.98 Å. The real crystal's pattern can be another.", "The anisotropy is for 0 K, and includes the dipolar energy. We haven't tested the orbital moments against measurements.", "The remaining notes are on the crystal's structure and ground state.", "r²SCAN puts the magnetic metals Cr, Fe and Co too low in energy beside many of their compounds, so one that has been made can seem unstable, most of all where that element is among its competing phases.", "r²SCAN can give a metal moments that are too large, or that the real one lacks, and can choose the wrong order."], "caution": "The crystal's structure or ground state is in some doubt; see the notes after the results.", "structure": {"cell": {"a": 3.982, "c": 10.182}, "sites": [["Ca", "2a", 0, 0, 0], ["Co", "4b", 0, 0.5, 0.2485], ["Ge", "2a", 0, 0, 0.3655], ["As", "2a", 0, 0, 0.6324]], "relaxed_in": "r²SCAN", "starting_structure": "a calculated one from the Open Quantum Materials Database"}, "values": {"anisotropy_constant_MJ_per_m3": 0.34, "anisotropy_energy_meV_per_magnetic_atom": 0.087, "easy_axis": "[1 −1 0]", "hard_axis": "c", "direction_is_clear_of_the_k_point_error": true, "orbital_moments_μB": {"spins along [1 −1 0]": {"Co": 0.05}, "spins along [110]": {"Co": 0.035}}}, "ground_state": {"method": "r²SCAN", "program": "dft", "energy_above_hull_meV_per_atom": 48, "magnetic_order": "antiferromagnetic"}, "notes_on_the_results": {"notes": ["Spin–orbit coupling is added to the collinear state by second variation. In r²SCAN the spin moments within atomic spheres are Co ±0.89 μB.", "The easiest direction is [1 −1 0]. Spins along [110] cost 0.087 meV per magnetic atom more, and along c, the hardest, 0.107. The barrier between the first two is K = 0.345 MJ/m³, to within about 0.011 from the k-points and how they are summed. The order has less symmetry than the crystal, and this is for the domain whose spins are reversed by the shortest step along [1 −1 1] and kept by that along [111].", "In meV per magnetic atom, the energy along [110] less that along [1 −1 0] is made of +0.081 from spin–orbit coupling in second variation with smearing, −0.002 from removing the smearing and +0.008 from the dipolar fields between the atoms (without a sample's shape). Half the change in each element's spin–orbit energy is Ca +0.001, Co +0.088, Ge −0.010, As +0.001. That splits what two elements cause together equally between them, and would add up to the first part if second order were exact.", "Orbital moments are means over a site's atoms, projected on orthogonalised (Löwdin) atomic orbitals, in second variation, and positive where parallel to the atom's spin.", "The dipolar part is summed over the spin density of the run without spin–orbit coupling. It leaves out each atom's field on itself, taking an atom to be all the points that lie nearest to it. With touching spheres as the atoms, it would be +0.007 meV per magnetic atom, in place of +0.008.", "In its projected form, r²SCAN sees the spin density only along the direction that is being tested, so a tilt of the spins away from that direction has no exchange field. Symmetry lets the spins cant when they lie along some of these directions. The projected form leaves out the energy of that canting, which can exceed the whole anisotropy, and reverse its sign.", "The finest k-mesh has 2,400 points. The directions' energies are summed on it by tetrahedra, which have no smearing but converge more slowly with the k-mesh. The density, the spin and orbital moments and the elements' shares have a Gaussian smearing of 0.1 eV. The PAW data and the cutoff, of 561 eV, are the defaults of the DFT code.", "The remaining notes are on the crystal's structure and ground state.", "In its magnetic order, a distortion strains the crystal by up to 1.3%, which is averaged out in the structure that is given."]}, "run_times": {"this_property": ["r²SCAN single point (10 atoms, 300 k-points, spin-polarised): 67 s on 4 vCPUs (Intel Xeon).", "NumPy and SciPy, dipolar sum over the spin density: 8 s on 4 vCPUs (Intel Xeon).", "r²SCAN single point with force-theorem magnetic anisotropy, continued from the converged state (10 atoms, 300 k-points, 2,400-point k-mesh for the non-self-consistent bands, spin-polarised): 18 min on 4 vCPUs (Intel Xeon).", "Together these used 75 vCPU-minutes."]}}